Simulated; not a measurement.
{"formula": "Li3N", "space_group": "P6/mmm", "property": "relaxed structure and ground state", "method": {"name": "vdW-DF2", "program": "VASP 6.6.1", "in_general": "The crystal is relaxed with density functional theory in VASP, a plane-wave PAW code, using vdW-DF2, a nonlocal van der Waals functional, with spin. DFT starts from a learned potential's guess (PET-MAD or PET-OMat) where that lies near the starting structure, and from the starting structure too where the guess goes far. A few collinear magnetic orders are tried wherever a moment survives, and the relaxation keeps the starting symmetry unless such an order lowers it. All this is at 0 K, for perfectly ordered crystals, without zero-point energy, spin–orbit coupling or a Hubbard U. VASP gives the energies, forces and stresses, and our own optimiser moves the atoms and the cell, with the stress corrected for the finite cutoff."}, "values": {"volume_Å3_per_atom": 11.17, "density_g_per_cm3": 1.29, "formation_energy_eV_per_atom": -0.61, "band_gap_eV": 1.35, "least_direct_gap_eV": 1.56, "magnetic_order": "none"}, "structure": {"cell": {"a": 3.648, "c": 3.876}, "sites": [["Li", "1a", 0, 0, 0], ["Li", "2d", "1/3", "2/3", 0.5], ["N", "1b", 0, 0, 0.5]], "relaxed_in": "vdW-DF2", "starting_structure": "a measured one from the Crystallography Open Database", "before_relaxation": {"space_group": "P6/mmm", "cell": {"a": 3.677, "c": 3.88}, "sites": [["Li", "1a", 0, 0, 0], ["Li", "2d", "1/3", "2/3", 0.5], ["N", "1b", 0, 0, 0.5]]}}, "measured": ["Measured at an unlisted temperature: a = 3.677 Å and c = 3.880 Å (Cabana et al., Inorganic Chemistry, 2004; COD 4311893). The relaxed volume is 1.7% smaller."], "notes_on_the_results": {"notes": ["Relaxed Li₃N: space group P6/mmm, 4 atoms in the primitive cell, 11.17 Å³ per atom, 1.29 g/cm³", "Neighbours: Li1 has 2 N at 1.94 Å (180° apart). Li2 has 3 Li at 2.11 Å and 3 N at 2.11 Å. N has 8 Li (2 at 1.94 and 6 at 2.11 Å) [NLi₈ hexagonal bipyramid].", "Formation energy: −0.610 eV per atom, from bcc Li (space group Im-3m) and N₂ molecules.", "Magnetism: no moments survive from a start with parallel spins.", "Band gap (vdW-DF2): 1.35 eV, indirect, from A to Γ. The least direct gap is 1.56 eV, at Γ."]}, "run_times": {"this_calculation": ["VASP, vdW-DF2 single point, 2 runs (4 atoms): 13 s (5×5×5 k-mesh, spin-polarised, light settings) and 29 s (8×8×8 k-mesh) on 16 vCPUs (AMD EPYC).", "The learned potential PET-OMat, finite-difference Hessian to precondition DFT's relaxation (4 atoms): 9 s on 4 vCPUs (AMD EPYC).", "VASP, vdW-DF2 relaxation (4 atoms, 5×5×5 k-mesh, 4 steps): 25 s on 16 vCPUs (AMD EPYC).", "VASP, vdW-DF2 single point with band energies (4 atoms, 294 k-points, bands at 132 k-points): 22 s on 16 vCPUs (AMD EPYC).", "Together these used 24 vCPU-minutes."]}}